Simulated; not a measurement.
{"formula": "Rb2MnPdBr6", "space_group": "Fm-3m", "property": "refractive index and optical absorption", "method": {"name": "r²SCAN+U+rVV10 by independent particles, moved to HSE06's gap, without excitons, local fields, phonons or spin–orbit coupling", "program": "dft", "known_error": "We have no test on magnets, and in our tests on 54 other crystals with direct gaps over 1.2 eV, it missed the refractive index measured below the gap by 3% on average."}, "notes": ["In a magnet one shift for all transitions is crude, and those within an ion's own shell, which colour many such crystals, are missing.", "HSE06 can hold up moments and open a false gap in a compound that is really a metal, as many with one d electron or a mixed valence are.", "The onsets share the error of HSE06's gap. In our tests on 44 magnetic insulators of 3d metals, HSE06 missed the measured gap, mostly an edge of absorption, by 0.7 eV on average, and was usually too wide.", "The remaining notes are on the crystal's structure and ground state.", "r²SCAN+U+rVV10 can choose the wrong magnetic order, or give one to a crystal that really has none."], "caution": "Some of these results are doubtful; see the notes after them.", "structure": {"cell": {"a": 10.535}, "sites": [["Rb", "8c", 0.25, 0.25, 0.25], ["Mn", "4a", 0, 0, 0], ["Pd", "4b", 0.5, 0.5, 0.5], ["Br", "24e", 0.2492, 0, 0]], "relaxed_in": "r²SCAN+U+rVV10 (U = 1.7 eV on Mn)", "starting_structure": "a calculated one from the Alexandria database"}, "values": {"refractive_index_at_long_wavelengths": 2.28, "electronic_permittivity": 5.22, "refractive_index_at_589_nm": 3.79, "abbe_number": null, "onset_of_direct_absorption_at_1_per_μm_eV": 1.9, "onset_above_band_gap_eV": 0.88, "onset_of_direct_absorption_at_10_per_μm_eV": 2.07, "direct_absorption_at_589_nm_per_μm": 17, "efficiency_of_an_ideal_solar_cell_0.5_μm_thick_by_direct_absorption_percent": 12.1}, "ground_state": {"method": "r²SCAN+U+rVV10", "program": "dft", "energy_above_hull_meV_per_atom": 46, "magnetic_order": "ferrimagnetic"}, "notes_on_the_results": {"notes": ["Every transition is moved up by 0.68 eV, which makes the least direct gap 1.43 eV, as in HSE06. The band gap in HSE06 is 1.02 eV, and without a phonon or the flip of a spin nothing is absorbed between the two.", "The transition across r²SCAN+U+rVV10's least direct gap, at X, is forbidden or nearly so: its Kane energy 2|p|²/m is under 0.01 eV. The first transition at that point whose mean Kane energy is 1 eV or more lies 0.63 eV higher.", "Direct absorption that is under 1 per μm, but can still matter in a thick piece, begins at the least direct gap of 1.43 eV.", "Up to 8 eV, the mean ε₂, smoothed by 0.1 eV, has peaks of 9.4 at 2.2 eV, 2.8 at 5.0 eV and 2.5 at 5.7 eV.", "Light of 589 nm lies above the direct gap, so the index there is the real part of a complex one, which we haven't tested and which can change fast with the wavelength. The index doesn't rise from 656 nm to 486, where it is 2.99 and 1.86, so it has no Abbe number.", "Sunlight (AM1.5G) offers 47.2 mA/cm² above the band gap of 1.02 eV, of which a film 500 nm thick on a mirror, with no reflection at its front, absorbs 18.7 by direct transitions. With only the radiative loss of a perfect absorber with that gap, a film's efficiency would be 12.1%.", "The remaining notes are on the crystal's structure and ground state.", "The crystal has moments on Pd, which has no U, and in our tests on such compounds so narrow a gap in r²SCAN+U+rVV10 was typically a seventh of HSE06's."]}, "run_times": {"this_property": ["HSE06 single point with band energies (10 atoms, 3×3×3 k-mesh, bands at 3 k-points, spin-polarised): 15 s on 16 vCPUs (Intel Xeon).", "r²SCAN+U+rVV10 single point with independent-particle optics (10 atoms, 5×5×5 k-mesh, 110 bands, k·p interpolation between the k-points, spin-polarised): 2.5 min on 4 vCPUs (Intel Xeon).", "r²SCAN+U+rVV10 single point with independent-particle optics (10 atoms, 5×5×5 k-mesh, 1 k-point for the optics, 27 empty bands, spin-polarised): 79 s on 4 vCPUs (Intel Xeon).", "Together these used 19 vCPU-minutes."]}}